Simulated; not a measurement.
{"formula": "SrHf0.25Sn0.75O3", "space_group": "I4/mcm", "property": "random alloy", "of": {"alloy": "SrHf1-xSnxO3", "x": 0.75}, "method": {"name": "r²SCAN on a special quasirandom cell of 120 atoms, at 0 K and without the entropy of mixing; the gap is HSE06's without spin–orbit coupling, self-consistent on one k-point, plus what a dense mesh adds in the end members, and with degenerate band edges averaged", "program": "The DFT code, and icet 4.0 for the arrangement", "known_error": "In our tests on crystals other than halides to which it gave 4 to 6 eV, HSE06 missed 14 measured band gaps by 0.4 eV on average, nearly always too narrow, and 28 edges of absorption by as much, either way."}, "notes": ["In our tests two codes' mixing energies differed by up to 1.3 meV per atom, which here would be 0.03 eV in the interaction parameter.", "The distances are means over each shared site's 6 nearest atoms in the structure that is given, and leave out any bond that the cell has formed since.", "Coordinates of k are in the reciprocal axes of the conventional cell."], "caution": "Some of these results are doubtful; see the notes after them.", "structure": {"cell": {"a": 5.732, "c": 8.138}, "sites": [["Sr", "4b", 0, 0.5, 0.25], [{"Hf": 0.25, "Sn": 0.75}, "4c", 0, 0, 0], ["O", "4a", 0, 0, 0.25], ["O", "8h", 0.2122, 0.7122, 0]], "relaxed_in": "r²SCAN", "starting_structure": "one between the relaxed SrHfO3 and SrSnO3, both begun in the structure of SrHfO3, which is a calculated one from the Materials Project"}, "values": {"band_gap_eV": 4.27, "band_gap_with_spin_orbit_eV": 4.27, "gap_type": "indirect", "valence_top_at": "zone-boundary point k = (0.5, 0.5, 0)", "conduction_bottom_at": "Γ", "least_direct_gap_eV": 4.44, "bowing_at_this_x_eV": null, "end_members_gaps_in_this_structure_eV": {"SrHfO3": 5.72, "SrSnO3": 3.49}, "mixing_energy_meV_per_atom": -9.1, "interaction_parameter_eV_per_shared_site": -0.243, "formation_energy_eV_per_atom": -2.777, "density_g_per_cm3": 6.69, "volume_Å3_per_atom": 13.37, "volume_above_vegards_law_percent": 0.1, "mean_lengths_of_the_given_structures_bonds_Å": {"Hf–O": 2.07, "Sn–O": 2.06}}, "ground_state": {"method": "r²SCAN", "program": "dft", "energy_above_hull_meV_per_atom": 4}, "notes_on_the_results": {"notes": ["The cell didn't keep the structure that is given, since the atoms of one kind of site moved 0.32 Å together, so its values are those of a distorted form.", "The gap lies 0.2 eV above the line between the end members', which may come from a distortion that they weren't free to make, or from so small a cell's lack of the clusters that would narrow it.", "The bowing has no value, since the cell left the end members' symmetry. Taken as they stand, the gaps would give −1.17 eV.", "By a learned potential, SrHfO3 would distort in this structure and gain 4 meV per atom. Its energy and volume leave that out, while the alloy's cell was free to distort, so the mixing energy may be too low, and the departure from Vegard's law may be the distortion's.", "By a learned potential, SrSnO3 would distort in this structure and gain 4 meV per atom. Its energy and volume leave that out, while the alloy's cell was free to distort, so the mixing energy may be too low, and the departure from Vegard's law may be the distortion's.", "Among measured and predicted phases the hull is of SrSnO3 (Pnma) and Sr2HfSnO6 (P2_1/c), and lies 13 meV per atom below the end members in this structure, from which the mixing energy is taken.", "The structure is the supercell's average, in SrHfO3's symmetry, and the atoms lie up to 0.34 Å from its sites. A learned potential took the relaxation's first steps, and DFT finished it.", "The formation energy is relative to fcc Sr (ferromagnetic in r²SCAN, unlike the real metal; the moments lower that metal by about 8 meV per Sr atom), grey Sn, hcp Hf and O₂ molecules."]}, "run_times": {"this_property": ["r²SCAN single point, 3 runs (10 atoms): from 6 s (75 k-points) to 22 s (75 k-points, spin-polarised) on 4 vCPUs, summing to 44 s.", "r²SCAN relaxation (10 atoms, 75 k-points, 5 steps): 9 s on 4 vCPUs (Intel Xeon Platinum 8488C).", "r²SCAN single point with band energies, 2 runs (10 atoms, 75 k-points): 4 s (bands at 17 k-points) and 6 s (bands at 60 k-points) on 4 vCPUs (AMD EPYC 9R45).", "r²SCAN+SOC single point with band energies, 2 runs (10 atoms, 75 k-points): 19 s (bands at 10 k-points) and 26 s (with a search for the band edges over many further k-points) on 4 vCPUs (Intel Xeon).", "The learned potential PET-MAD, first guess at the structure, which DFT may not use (10 atoms): 11 s on 4 vCPUs (AMD EPYC).", "r²SCAN single point, 5 runs (10 atoms): from 7 s (75 k-points, spin-polarised) to 11 s (7×7×7 k-mesh) on 4 vCPUs (AMD EPYC), summing to 41 s.", "r²SCAN relaxation, 2 runs (10 atoms, 75 k-points, 5 steps): 8 s each on 4 vCPUs (AMD EPYC).", "r²SCAN relaxation (120 atoms, 2×2×2 k-mesh, 5 steps): 95 s on 16 vCPUs (AMD EPYC).", "r²SCAN single point with band energies, 4 runs (10 atoms): from 6 s (12 k-points, bands at 4 k-points) to 10 s (75 k-points, bands at 64 k-points) on 4 vCPUs (AMD EPYC), summing to 30 s.", "r²SCAN single point with band energies (120 atoms, 1 k-point, bands at 11 k-points): 78 s on 16 vCPUs (AMD EPYC).", "The learned potential PET-MAD, relaxations of the shaken end members, with the choice of their supercell (120 atoms): 5.8 min on 4 vCPUs (AMD EPYC).", "HSE06 single point with band energies, 4 runs (10 atoms, bands at 4 k-points): from 12 s to 16 s (both of those: 75 k-points) on 16 vCPUs (AMD EPYC), summing to 56 s.", "icet and the learned potential PET-MAD, search for a special quasirandom structure, and its relaxation to start DFT from (120 atoms): 2.5 min on 4 vCPUs (AMD EPYC).", "r²SCAN+SOC single point with band energies, 2 runs (10 atoms, 12 k-points, bands at 4 k-points): 13 to 15 s each on 4 vCPUs (AMD EPYC).", "r²SCAN+SOC single point with band energies (120 atoms, 1 k-point, bands at 2 k-points): 2.2 min on 16 vCPUs (AMD EPYC).", "HSE06 single point with unfolded bands (120 atoms, 1 k-point, bands at 4 k-points): 52 min on 16 vCPUs (AMD EPYC).", "Together these used 16 vCPU-hours.", "Of these, the runs added for a random alloy's supercell (methods run: r²SCAN, a learned potential, HSE06, r²SCAN+SOC) used 16 vCPU-hours.", "A calculation may also rest on runs that weren't added for it.", "Its runs, timed or not, include those on its pure end members."]}}